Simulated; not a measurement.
{"formula": "Co2(AsO4)(OH)", "space_group": "Pnnm", "property": "relaxed structure and formation energy", "method": {"name": "r²SCAN+U (U = 2.3 eV on Co)", "program": "dft", "known_error": "On oxides and halides with a U in our tests, it missed measured formation enthalpies by 0.03 eV per atom and volumes by 1% on average. Its competing phases and elements may have used any of our builds. Put on one zero, their energies agreed within 0.13 meV per atom in nine of ten, but about one magnetic run in fifty ended in another state."}, "notes": ["The hull is built from a list of measured and predicted phases of these elements, in the same method. Most of those were relaxed by a learned potential and then loosely by DFT, which in a few left the potential's cell as it was.", "The energies of the metals with a U, and of O₂, F₂ and Cl₂, each have a shift that is fitted to measured formation enthalpies.", "A label such as Co1 counts that element's sites, in the structure's order.", "Our list of phases has no other structure of this formula, so none was compared.", "In our tests on oxides, the gap in r²SCAN with a U missed measured ones by 0.5 eV on average, and was about as often too wide as too narrow.", "r²SCAN+U can choose the wrong magnetic order, or give one to a crystal that really has none."], "caution": "Some of these results are doubtful; see the notes after them.", "values": {"formation_energy_eV_per_atom": -1.389, "energy_above_hull_meV_per_atom": 0, "band_gap_eV": 2.55, "gap_is_direct": true, "least_direct_gap_eV": 2.55, "density_g_per_cm3": 4.2, "volume_Å3_per_atom": 12.04, "magnetic_order": "antiferromagnetic", "kind_of_order_is_decided_in_this_method": true, "net_moment_μB_per_formula_unit": 0.0, "dimensions_of_bonding": 3, "is_polar": false, "nearest_neighbours_Å": {"H–O": 0.97, "As–O": 1.69, "Co–O": 2.0}, "neighbours": {"Co1": "6 O (2 at 2.06, 2 at 2.08 and 2 at 2.24 Å) [CoO₆ octahedron, angles 82 to 95°]", "Co2": "5 O at 2.00 to 2.10 Å [CoO₅ trigonal bipyramid]", "H": "1 O at 0.97 Å, with 2 O to the side at 2.36 Å (O–H···O 110°)", "As": "4 O at 1.69 Å [AsO₄ tetrahedron, angles 105 to 112°]", "O1, O3 and O4": "1 As at 1.69 Å and 2 Co at 2.00 to 2.24 Å", "O2": "1 H at 0.97 Å and 3 Co (2 at 2.06 and 1 at 2.10 Å)"}, "shortest_distances_of_other_pairs_Å": {"Co–Co": 2.99}, "lowest_mixture_of_other_formulas": [{"formula": "Co3(AsO4)2", "space_group": "P2_1/c", "share_of_atoms": 0.451, "formation_energy_eV_per_atom": -1.437, "structure_is_from": "the Materials Project"}, {"formula": "Co7O2(AsO6)(AsO4)", "space_group": "Imma", "share_of_atoms": 0.292, "formation_energy_eV_per_atom": -1.394, "structure_is_from": "the Materials Project"}, {"formula": "Co3(AsO4)2·8H2O", "space_group": "C2/m", "share_of_atoms": 0.257, "formation_energy_eV_per_atom": -1.231, "structure_is_from": "the Materials Project"}], "energy_above_that_mixture_meV_per_atom": -18}, "measured": ["Measured at an unlisted temperature: a = 8.277 Å, b = 8.559 Å and c = 6.039 Å (Journal of Solid State Chemistry, 2011; COD 1563193). The relaxed volume is 1.3% larger. In the measured cell, the relaxed fractional coordinates put every atom but H within 0.08 Å of its measured place, and every H within 0.19 Å. A measured place of H is often rough, above all where it was found with X-rays, which hardly see H and put it too near the atom that it is bonded to.", "Measured: volume 11.88 Å³/atom (293 K, diffraction)."], "structure": {"cell": {"a": 8.326, "b": 8.546, "c": 6.091}, "sites": [["Co", "4e", 0, 0, 0.2457], ["Co", "4g", 0.1378, 0.3731, 0], ["H", "4g", 0.2157, 0.089, 0], ["As", "4g", 0.2483, 0.7464, 0], ["O", "4g", 0.1022, 0.6091, 0], ["O", "4g", 0.1074, 0.1294, 0], ["O", "4g", 0.4234, 0.6452, 0], ["O", "8h", 0.2291, 0.8636, 0.2229]], "relaxed_in": "r²SCAN+U (U = 2.3 eV on Co)", "before_relaxation": {"source": "a measured one from the Crystallography Open Database", "space_group": "Pnnm", "cell": {"a": 8.277, "b": 8.559, "c": 6.039}, "sites": [["Co", "4e", 0, 0, 0.2468], ["Co", "4g", 0.1346, 0.3653, 0], ["H", "4g", 0.223, 0.109, 0], ["As", "4g", 0.2476, 0.7449, 0], ["O", "4g", 0.1026, 0.6075, 0], ["O", "4g", 0.1096, 0.1277, 0], ["O", "4g", 0.4232, 0.6475, 0], ["O", "8h", 0.2285, 0.8621, 0.2226]]}}, "notes_on_the_results": {"notes": ["DFT reaches this structure both by itself and after a learned potential has taken the relaxation's first steps. No distortion of lower symmetry was looked for, except any that an order of spins or orbitals brings, so the crystal may be unstable against one.", "Through its 6 O, Co1 shares edges with 2 Co, and corners with 4 Co (Co–O–Co 113 to 126°) and 4 As. Through its 5 O, Co2 shares an edge with 1 Co, and corners with 4 Co (Co–O–Co 113 to 126°) and 4 As. Through its 4 O, As shares corners with 8 Co.", "The formation energy is relative to Co's fitted energy, H₂ molecules, black As (not its usual form) and O₂'s fitted energy.", "The relaxed crystal is itself among the listed phases, one from the Materials Project, and the Materials Project or the COD lists a sample in its space group.", "Occupations of the d shells' natural orbitals, out of 1 for each spin, with U = 2.3 eV on Co: Co1, majority 1.00 × 3, 0.99 × 2 and minority 0.99 × 2, 0.13, 0.09, 0.04; Co2, majority 1.00 × 3, 0.99 × 2 and minority 0.99 × 2, 0.12, 0.07, 0.06.", "The electrons with a U may settle in several states, and this is the lowest that a search found in this cell.", "The band gap is direct, at Γ."]}, "run_times": {"relaxation_and_ground_state": ["The learned potential PET-OMat, first guess at the structure, which DFT may not use (36 atoms): 12 s on 4 vCPUs (Intel Xeon).", "r²SCAN+U single point, 4 runs (36 atoms, 24 k-points, spin-polarised): 28 s to 2.6 min each on 4 vCPUs, summing to 4.4 min.", "r²SCAN+U single point (36 atoms, 24 k-points, spin-polarised): 20 s on 16 vCPUs (AMD EPYC).", "r²SCAN+U search for the lowest filling of the orbitals, 3 runs (36 atoms, 8 k-points, spin-polarised, light settings): 5.2 to 14 min each on 4 vCPUs (AMD EPYC), summing to 27 min.", "r²SCAN+U relaxation, 3 runs (36 atoms, spin-polarised): from 5 s (96 k-points, 2 steps) to 7 s (24 k-points, 9 steps) on one H100 GPU, summing to 18 s.", "r²SCAN+U relaxation (36 atoms, 24 k-points, spin-polarised, 5 steps): 68 s on 16 vCPUs (Intel Xeon).", "r²SCAN+U relaxation (36 atoms, 16 k-points, spin-polarised, 6 steps): 51 s on 4 vCPUs (Intel Xeon 6975P-C).", "r²SCAN+U single point (36 atoms, 24 k-points, light settings): 27 s on 4 vCPUs (AMD EPYC).", "r²SCAN+U single point, 48 runs (spin-polarised): from 11 s (36 atoms, 12 k-points, light settings) to 75 s (72 atoms, 48 k-points) on 16 vCPUs (AMD EPYC), summing to 26 min.", "r²SCAN+U relaxation, 4 runs (spin-polarised): from 45 s (36 atoms, 24 k-points, 6 steps) to 2.1 min (36 atoms, 96 k-points, 4 steps) on 16 vCPUs (AMD EPYC), summing to 4.6 min.", "r²SCAN+U single point with band energies, 2 runs (36 atoms, 96 k-points, spin-polarised): 63 s (bands at 31 k-points) and 1.8 min (bands at 112 k-points) on 16 vCPUs (AMD EPYC).", "Together these used 11 vCPU-hours and 18 s of an H100."]}}